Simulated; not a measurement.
{"fragment": "CH3CH2OH", "formula": "C2H6O", "face": "Rh(111)", "about": "Part of a network of reactions for the thermal atomic layer deposition of Rh on itself. The slab was cut from the crystal at rev-vdW-DF2's lattice (a = 3.811 Å), and is 6.6 Å thick, with its lowest 50% of atoms held. In rev-vdW-DF2's tests of this slab with Cl, CO and an adatom, a finer k-mesh than the energies' moved an energy of adsorption by up to 0.01 eV (0.6%), a wider cell (where the site was the same) by 0.04 eV (2.1%), and more held layers by 0.06 eV (3.0%), where the percentages are of those energies' mean size. The clean slab has no moment in rev-vdW-DF2, but r²SCAN+rVV10 has a magnetic state that is 3 meV an atom lower, which isn't used.", "method": "Plane-wave PAW DFT. rev-vdW-DF2 made the structures and vibrations, from starts that learned potentials proposed, and r²SCAN+rVV10, optB88-vdW and RPBE are single points on those structures. optB88-vdW is close kin to rev-vdW-DF2, so their agreement shows little, and RPBE has no dispersion, so it binds large fragments too weakly. A star marks what is adsorbed. Each fragment is alone in its cell on a clean face, where a film that grows is crowded and rough. Energies are electronic, with no zero-point energy unless they say so. The slab is Rh64, with its lowest 32 atoms held, in a cell of 1.01 nm² by 25 Å, with a dipole correction. Its k-mesh is 2×2 shifted for structures and 3×3 shifted for energies, which are extrapolated from a Gaussian smearing of 0.2 eV. Each energy had a search for lower electronic states. rev-vdW-DF2's also tested for a magnet, and the other methods have spin only where it found one. Free molecules and solids were relaxed in rev-vdW-DF2 too, in cells and meshes of their own, and each method has one cutoff for them and the slab. Atoms count as bonded within 1.22 times the sum of their covalent radii plus 0.1 Å, and hollows of different stacking aren't told apart. Wavenumbers are with the slab held still, so by the reduced mass the stretch of a bond to one of its atoms is too low, by up to about half where that atom is much the lighter.", "search": "The learned potential PET-MAD relaxed 112 starts, which were made by docking it at random sites. It then tried 64 changes to the lowest. Another learned potential relaxed 144 more starts. DFT relaxed 5 of the proposed structures.", "known_errors": ["Against 9 binding energies of H, O and small molecules on Ru, Rh and Ir, derived from measurements, the mean absolute error was 0.33 eV (29% of the mean size) in rev-vdW-DF2, 0.49 (43%) in r²SCAN+rVV10, 0.33 (29%) in optB88-vdW and 0.29 (25%) in RPBE. In rev-vdW-DF2, all of them were too strong. RPBE's error is mostly that of NH₃ and two alkanes, which it binds too weakly or not at all. In rev-vdW-DF2, 7 differences between them of over 0.2 eV (0.61 on average) were 25% off, and 100% had the right sign. So rev-vdW-DF2 missed our pass mark (0.2 eV and 25%, with differences under 50% off and 85% right in sign). Trends between faces are barely tested. No measured case had a halogen, a precursor or a large ligand, or was on Mo or a compound.", "A random 75 early fragments were searched again, about three times as hard and from another seed. In rev-vdW-DF2 that found a state over 0.1 eV lower (3% of a mean formation energy) in 6 of them, by at most 0.8 eV. The larger ones among them had had about 50 to 65 starts on PET-MAD, where later ones have 112."], "adsorption_energy_eV": {"reaction": "CH3CH2OH(g) → CH3CH2OH*", "rev-vdW-DF2": -0.75, "r²SCAN+rVV10": -0.95, "optB88-vdW": -0.81, "RPBE": 0.05, "range": "1.00 eV, 156% of their mean size (0.20 eV without RPBE)", "signs": "differ, but only by RPBE's"}, "formation_energy_eV": {"reaction": "2 CH4(g) + H2O(g) → CH3CH2OH* + 2 H2(g)", "rev-vdW-DF2": 0.91, "r²SCAN+rVV10": 0.89, "optB88-vdW": 0.84, "RPBE": 1.98, "range": "1.14 eV, 99% of their mean size (0.07 eV without RPBE)", "signs": "agree"}, "desorption": {"about": "Whole, by detailed balance with an ideal gas, assuming that every collision sticks with no barrier, on 15 sites a nm². It may react sooner. The adsorbate's atoms vibrate harmonically on a rigid slab, with imaginary modes and those under 50 cm⁻¹ raised to that, which understates the entropy of what is loosely bound.", "°C": [200, 300, 400], "rev-vdW-DF2_zero_point_change_on_adsorbing_eV": 0.02, "free_energy_of_adsorption_at_10_Pa_eV": {"rev-vdW-DF2": [0.45, 0.69, 0.93], "r²SCAN+rVV10": [0.26, 0.5, 0.74], "optB88-vdW": [0.39, 0.63, 0.87]}, "log10_rate_constant_per_s": {"rev-vdW-DF2": [8.9, 10.1, 11.0], "r²SCAN+rVV10": [6.8, 8.4, 9.5], "optB88-vdW": [8.3, 9.6, 10.5], "range": [2.1, 1.7, 1.5]}, "unbound_at_this_structure_or_too_weakly_bound_for_a_rate_in": ["RPBE"]}, "in_rev-vdW-DF2": {"bonded": "O to 1 Rh", "bonds_to_the_slab_Å": {"O8–Rh(s)": [2.25]}, "own_bonds_Å": {"C1–H2": 1.11, "C1–H3": 1.1, "C1–H4": 1.1, "C1–C5": 1.51, "C5–H6": 1.1, "C5–H7": 1.11, "C5–O8": 1.46, "O8–H9": 0.98}, "bader_charge_e": 0.05, "bader_charges_e": {"C1": 0.03, "H2": 0.0, "H3": 0.02, "H4": 0.02, "C5": 0.43, "H6": 0.02, "H7": 0.01, "O8": -1.03, "H9": 0.55}, "work_function_eV": {"clean": 5.43, "with_it": 4.56}, "d_band_centre_of_the_bonded_atoms_when_clean_eV": -1.77, "largest_move_of_a_slab_atom_Å": 0.07, "wavenumbers_cm-1": "45 61 73 108 146 203 279 395 512 774 834 997 1024 1115 1209 1247 1345 1373 1407 1417 1438 2843 2851 2960 2986 3030 3512", "poses_and_their_eV_above_it_on_the_structures_mesh": [["O to 1 Rh", 0.0], ["O to 1 Rh", 0.02]], "structure_Å": "C1 0.00 0.00 3.37; H2 -0.05 0.56 2.42; H3 -0.86 0.31 3.98; H4 0.93 0.28 3.89; C5 -0.06 -1.48 3.12; H6 -0.01 -2.06 4.06; H7 -0.98 -1.77 2.57; O8 1.10 -1.86 2.32; H9 1.20 -2.84 2.34; Rh(s) 1.09 -1.68 0.07"}, "run_times": ["a search for a fragment's poses with the learned potential PET-MAD (73 atoms): 533 s on 16 vCPUs (AMD EPYC).", "relaxations with a learned potential, and not DFT (73 atoms): 10 s on one shared H100.", "rev-vdW-DF2 relaxation of a slab, 6 runs (64 to 73 atoms): 27 to 457 s each on 16 vCPUs (AMD EPYC).", "rev-vdW-DF2 single point on a slab, with a search for lower electronic states, 3 runs (64 to 73 atoms): 18 to 551 s each on 16 vCPUs (AMD EPYC).", "r²SCAN+rVV10 single point on a slab, with a search for lower electronic states, 2 runs (64 to 73 atoms): 101 to 234 s each on 16 vCPUs (AMD EPYC).", "optB88-vdW single point on a slab, with a search for lower electronic states, 2 runs (64 to 73 atoms): 40 to 76 s each on 16 vCPUs (AMD EPYC).", "RPBE single point on a slab, with a search for lower electronic states, 2 runs (64 to 73 atoms): 29 to 52 s each on 16 vCPUs (AMD EPYC).", "rev-vdW-DF2 force constants of an adsorbate by finite differences in the DFT code, 2 runs (73 atoms): 558 to 565 s each on 16 vCPUs (AMD EPYC)."]}